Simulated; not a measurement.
{"formula": "Rb2MgSnCl6", "space_group": "Fm-3m", "property": "refractive index and optical absorption", "method": {"name": "r²SCAN+rVV10 by independent particles, moved to HSE06's gap, without excitons, local fields, phonons or spin–orbit coupling", "program": "dft", "known_error": "In our tests on 54 crystals with direct gaps over 1.2 eV, it missed the refractive index measured below the gap by 3% on average, while Abbe numbers were about a quarter too high, and absorption near the edge was often only half the measured."}, "notes": ["The onsets share the error of HSE06's gap. In our tests on 31 oxides and halides of Zn, Cd, Ga, In, Ge, Sn or Sb, HSE06's gap was nearly always narrower than the measured one, by 0.55 eV on average.", "The remaining notes are on the crystal's structure and ground state.", "The gap of a halide in r²SCAN+rVV10 is typically 25 to 35% too narrow, by our tests."], "values": {"refractive_index_at_long_wavelengths": 1.81, "electronic_permittivity": 3.27, "refractive_index_at_589_nm": 1.86, "abbe_number": 21, "onset_of_direct_absorption_at_1_per_μm_eV": 4.22, "onset_above_band_gap_eV": 0.36, "onset_of_direct_absorption_at_10_per_μm_eV": 4.3, "direct_absorption_at_589_nm_per_μm": 0, "efficiency_of_an_ideal_solar_cell_0.5_μm_thick_by_direct_absorption_percent": 0.0}, "structure": {"cell": {"a": 10.478}, "sites": [["Rb", "8c", 0.25, 0.25, 0.25], ["Mg", "4a", 0, 0, 0], ["Sn", "4b", 0.5, 0.5, 0.5], ["Cl", "24e", 0.2365, 0, 0]], "relaxed_in": "r²SCAN+rVV10", "starting_structure": "a calculated one from the Open Quantum Materials Database"}, "ground_state": {"method": "r²SCAN+rVV10", "program": "dft", "energy_above_hull_meV_per_atom": 45, "magnetic_order": "none"}, "notes_on_the_results": {"notes": ["Every transition is moved up by 0.50 eV, which makes the least direct gap 4.22 eV, as in HSE06. The band gap in HSE06 is 3.86 eV, and without phonons nothing is absorbed between the two.", "The transition across r²SCAN+rVV10's least direct gap, at L, is allowed: its Kane energy 2|p|²/m is 2.35 eV, as a mean over polarisations.", "Up to 11 eV, the mean ε₂, smoothed by 0.1 eV, has 5 peaks, of which the lowest in energy and the most prominent are 2.6 at 4.6 eV, 3.6 at 5.3 eV, 3.6 at 7.4 eV and 4.8 at 10.0 eV."]}, "run_times": {"this_property": ["HSE06 single point with band energies (10 atoms, 16 k-points, bands at 2 k-points): 10 s on 16 vCPUs (Intel Xeon).", "r²SCAN+rVV10 single point with independent-particle optics (10 atoms, 4×4×4 k-mesh, 94 bands, k·p interpolation between the k-points): 27 s on 4 vCPUs (Intel Xeon).", "r²SCAN+rVV10 single point with independent-particle optics (10 atoms, 4×4×4 k-mesh, 1 k-point for the optics, 26 empty bands): 17 s on 4 vCPUs (Intel Xeon).", "Together these used 5.6 vCPU-minutes."]}}